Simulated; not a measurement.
{"property": "hyperfine couplings of a paramagnetic defect, as ESR and ENDOR would see them", "host": "3C-SiC", "formula": "SiC", "defect": "an interstitial Si", "symbol": "Si_i", "charge": 2, "spin_S": "1", "method": "Every coupling is calculated by DFT, and not measured, in the plane-wave PAW program VASP 6.6.1 (a patched build), with the tensors as in Szász, Hornos, Marsman and Gali (Phys. Rev. B 88, 075202). Each is under its method's name: the screened hybrid HSE06; DD-PBE0, an unscreened hybrid with a share of 1/ε∞ = 0.153 of exact exchange (with ε∞ from r²SCAN in our DFT code); the meta-GGA r²SCAN; or the GGA PBEsol. With less exact exchange a trapped carrier tends to spread further. The cell has 216 sites, on r²SCAN's lattice from our DFT code, with the Γ point alone, a cutoff of 400 eV and the PAW files C and Si_GW. The starting structure and the spin came from an earlier search over sites, shapes and spins, in r²SCAN and HSE06 in our DFT code. HSE06 relaxed it at that spin, aiming at forces under 0.05 eV/Å. Each method was then made self-consistent at that one structure and spin, from HSE06's orbitals. The contact term includes VASP's perturbative term for the core's polarisation at C, which VASP finds with a GGA's potential in every method. It leaves out the frozen core's polarisation at Si. The calculation is scalar-relativistic, with no spin–orbit coupling, and so has no g shift and no orbital term. It has no vibrations either. Nuclear spins, moments and abundances are from EasySpin's table, after Stone (IAEA INDC(NDS)-0658 and 0650).", "lab_check": "For nuclei other than transition-metal guests' own, the method passed its check against 73 measured couplings of 45 centres: HSE06's median error in a coupling's size was 7%, with 65 within 30%. DD-PBE0's was 7%, r²SCAN's 10% and PBEsol's 19%. HSE06's median error in 16 measured quadrupole couplings' sizes was 8%, and 58 of 71 centres had the point group of their source's model. Signs weren't checked, and many of the measured values were read from abstracts or from others' tables. Another 8 measured centres have no finished calculation.", "known_error": "In tests in HSE06 on a few centres, the largest coupling of the atom with the most spin changed by up to 7% in a cell twice as large (5 centres, in SiC, AlN, Si₃N₄ and HfO₂), by up to 3% with a higher cutoff and finer grids (9 centres), and by under 1% when relaxed further (10). In the first two of those tests, weaker couplings changed by up to 11% and 6%. All of those were at the Γ point. For five more centres in smaller cells of InGaZnO₄, In₂O₃ and ZnO, three of them at a mean-value point, the higher cutoff and finer grids changed none by over 4%. In narrower gaps the spin reaches further, and the errors are larger: for Se⁺ in Si, in PBEsol, 512 sites on a mesh changed the nearest Si's coupling by about 20%, and a weaker one by over a factor of two. Each PAW file was tested on a few small radicals or free ions, against all-electron X2C in PySCF in the same functional, with the coupling's operator by our own code. Each isotope below has VASP's error in a for the worst test with s-like spin, and for the worst with pure p or d spin, whose a comes from polarisation alone, where there was such a test. Those errors are percentages of the all-electron HSE06 value, and a positive one lies on the side away from zero. With p or d spin, much of r²SCAN's and PBEsol's difference from HSE06 in a is this error in the core's treatment, so b and the atoms' spins compare the functionals more fairly. The field gradients weren't tested in that way. Quadrupole couplings of B, Zn, Ga, Ge and In may be somewhat off. Searching 47 defects again, with three times the random moves, found a state that was over 0.1 eV lower at 5 of their 154 stable charges (3%), all in oxides.", "definitions": "Couplings are for H = S·A·I, with the state's whole spin S, and include the sign of the isotope's magnetic moment. The isotropic part a is the contact term. The axial part b is half of the dipolar principal value of largest size, so an axial tensor has a + 2b along its axis and a − b across it. At g = 2, 28.0 MHz splits a line by 1 mT. Vzz is the electric field gradient's principal value of largest size, and η is |Vxx − Vyy|/|Vzz|. In the methods other than HSE06, b and Vzz are from the principal values whose axes lie nearest to HSE06's. An atom's spin is the net spin, in electrons, of all the space that is nearer to it than to any other atom, so a vacancy's is shared among its neighbours. The parts by angular momentum are those within its PAW sphere, which misses much of a diffuse orbital and can take in some of a neighbour's. Places are in Å from the defect's middle. They and the axes are in the Cartesian frame of the primitive cell below. A small v is a vacancy.", "notes": ["Another state, with S = 0, was relaxed too, and in HSE06 lies 0.02 eV above this one, which is too close to tell which is the ground state.", "In HSE06 39% of the net spin lies on the half of the cell's atoms that are furthest from the defect and from its main spins, so the cell is too small for this state, and its couplings would be quite different in a real crystal.", "No mesh was run in this host to show the one k-point's error. In most centres in 4H-SiC a mesh moves some shell's coupling by over a tenth in PBEsol, so some here are probably as rough."], "structure_in_HSE06": {"in_words": "One Si lies between the sites, with 4 C at 1.83 Å and 6 Si at 2.38 to 2.40 Å.", "atoms_as_element_x_y_z_spin": ["Si 0.00 0.00 0.00 0.06", "C 1.06 1.06 -1.04 0.02", "C -1.05 1.06 1.06 0.02", "C 1.06 -1.04 1.06 0.02", "C -1.06 -1.06 -1.06 0.02", "Si -0.01 -0.01 -2.38 0.04", "Si -0.01 -2.38 -0.01 0.04", "Si -2.38 -0.01 -0.01 0.04", "Si 0.00 2.40 0.00 0.05", "Si 2.39 0.00 0.00 0.05", "Si 0.00 0.00 2.40 0.05"]}, "spin_on_all_atoms_by_element": {"HSE06": {"C": 0.44, "Si": 1.56}, "DD-PBE0": {"C": 0.45, "Si": 1.55}, "r²SCAN": {"C": 0.47, "Si": 1.53}, "PBEsol": {"C": 0.52, "Si": 1.49}}, "isotopes": {"²⁹Si": {"I": "1/2", "γ/2π_MHz/T": -8.465, "natural_abundance_percent": 4.6832, "tests_on_radicals": {"with s-like spin": {"all_electron_a_in_HSE06_MHz": -416, "VASP's_error_percent": {"HSE06": 1, "r²SCAN": -5, "PBEsol": 2}}, "with pure p spin": {"all_electron_a_in_HSE06_MHz": -145, "VASP's_error_percent": {"HSE06": 3, "r²SCAN": -15, "PBEsol": 8}}, "VASP's_error_in_b_in_HSE06_percent": -1}}, "¹³C": {"I": "1/2", "γ/2π_MHz/T": 10.708, "natural_abundance_percent": 1.07, "tests_on_radicals": {"with s-like spin": {"all_electron_a_in_HSE06_MHz": 288, "VASP's_error_percent": {"HSE06": 1, "r²SCAN": 9, "PBEsol": 5}}, "with pure p spin": {"all_electron_a_in_HSE06_MHz": 83.2, "VASP's_error_percent": {"HSE06": 5, "r²SCAN": 40, "PBEsol": 19}}, "VASP's_error_in_b_in_HSE06_percent": 3}}}, "about_the_shells": "No symmetry was imposed on the runs. The approximate point group has those of the crystal's operations that keep the nearby atoms within 0.07 Å (0.2 Å in a flexible network, if its bonds match), and the main spins and their couplings within 15%, in HSE06 or on a mesh if one was run. Spins and tensors are averaged over it, since the supercell and its k-point often have less symmetry than the defect. Where they split like nuclei by more than that, the group found is too low. A shell is the nuclei of one element that lie about as far from the defect's middle and whose principal values match within about 5% of the largest, by symmetry or by chance. Its values are their mean, and its place, neighbours and axis are those of one of them. Only the defect's own atoms, those with the most spin and the most strongly coupled are given, and none that lies nearly as close to the defect's image in the next cell. The values are for one frozen structure, whose spin can be gathered on fewer atoms than ESR finds. A real centre that hops or tunnels between like distortions shows their average, and one on another of the host's sites may differ.", "approximate_point_group": "C3v", "shells": [{"nucleus": "²⁹Si", "count": 1, "role": "the defect's own and the one with the most spin in HSE06", "place_Å": "0.00 0.00 0.00", "neighbours": "4 C at 1.83 Å and 6 Si at 2.38 to 2.40 Å", "spin_on_each_atom": {"HSE06": 0.059, "DD-PBE0": 0.057, "r²SCAN": 0.061, "PBEsol": 0.048}, "spin_in_its_sphere_in_HSE06": {"s": 0.001, "p": 0.012, "d": 0.013}, "isotropic_a_MHz": {"DD-PBE0": -1.95, "r²SCAN": -3.15}, "axial_b_MHz": {"HSE06": 1.07, "DD-PBE0": 1.05, "r²SCAN": 1.17, "PBEsol": 0.91}, "principal_values_in_HSE06_MHz": [-3.23, -3.23, -0.03], "axis_of_b_in_HSE06": "0.58 0.58 0.58"}, {"nucleus": "¹³C", "count": 3, "place_Å": "-1.05 1.06 1.06", "from_the_nearest_atom_with_the_most_spin_Å": 1.83, "neighbours": "5 Si at 1.83 to 2.01 Å", "spin_on_each_atom": {"HSE06": 0.017, "DD-PBE0": 0.017, "r²SCAN": 0.017, "PBEsol": 0.017}, "spin_in_its_sphere_in_HSE06": {"s": 0.007, "p": -0.003}, "isotropic_a_MHz": {"DD-PBE0": 26.3, "r²SCAN": 26.5}, "core's_part_of_a_in_HSE06_MHz": 1.22, "axial_b_MHz": {"HSE06": 0.12, "DD-PBE0": 0.1, "r²SCAN": 0.13, "PBEsol": 0.04}, "principal_values_in_HSE06_MHz": [26.9, 26.5], "axis_of_b_in_HSE06": "0.94 -0.24 -0.24"}, {"nucleus": "¹³C", "count": 9, "place_Å": "1.12 1.12 3.30", "from_the_nearest_atom_with_the_most_spin_Å": 3.66, "neighbours": "4 Si at 1.82 to 1.90 Å", "spin_on_each_atom": {"HSE06": 0.007, "DD-PBE0": 0.007, "r²SCAN": 0.008, "PBEsol": 0.008}, "spin_in_its_sphere_in_HSE06": {"s": 0.003, "p": -0.002}, "isotropic_a_MHz": {"DD-PBE0": 12.5}, "core's_part_of_a_in_HSE06_MHz": 0.61, "axial_b_MHz": {"HSE06": 0.06, "DD-PBE0": 0.05, "r²SCAN": 0.04, "PBEsol": 0.03}, "principal_values_in_HSE06_MHz": [12.7, 12.5], "axis_of_b_in_HSE06": "0.11 0.11 0.99"}, {"nucleus": "¹³C", "count": 3, "place_Å": "-1.08 -3.26 -3.26", "from_the_nearest_atom_with_the_most_spin_Å": 4.73, "neighbours": "4 Si at 1.87 to 1.91 Å", "spin_on_each_atom": {"HSE06": 0.006, "DD-PBE0": 0.006, "r²SCAN": 0.006, "PBEsol": 0.006}, "spin_in_its_sphere_in_HSE06": {"s": 0.003, "p": -0.002}, "isotropic_a_MHz": {"r²SCAN": 9.88}, "core's_part_of_a_in_HSE06_MHz": 0.49, "axial_b_MHz": {"HSE06": 0.04, "DD-PBE0": 0.04, "r²SCAN": 0.02, "PBEsol": 0.02}, "principal_values_in_HSE06_MHz": [10.3, 10.1]}, {"nucleus": "¹³C", "count": 6, "place_Å": "-3.26 1.09 3.26", "from_the_nearest_atom_with_the_most_spin_Å": 4.74, "neighbours": "4 Si at 1.87 to 1.91 Å", "spin_on_each_atom": {"HSE06": 0.005, "DD-PBE0": 0.005, "r²SCAN": 0.006, "PBEsol": 0.006}, "spin_in_its_sphere_in_HSE06": {"s": 0.002, "p": -0.002}, "isotropic_a_MHz": {"DD-PBE0": 9.14, "r²SCAN": 8.84}, "core's_part_of_a_in_HSE06_MHz": 0.47, "axial_b_MHz": {"HSE06": 0.05, "DD-PBE0": 0.05, "r²SCAN": 0.04, "PBEsol": 0.03}, "principal_values_in_HSE06_MHz": [9.26, 9.12], "axis_of_b_in_HSE06": "-0.23 -0.02 0.97"}, {"nucleus": "²⁹Si", "count": 3, "place_Å": "0.00 0.00 2.40", "from_the_nearest_atom_with_the_most_spin_Å": 2.4, "neighbours": "4 C at 1.81 to 2.00 Å and 1 Si at 2.40 Å", "spin_on_each_atom": {"HSE06": 0.045, "DD-PBE0": 0.045, "r²SCAN": 0.045, "PBEsol": 0.04}, "spin_in_its_sphere_in_HSE06": {"s": 0.001, "p": 0.011, "d": 0.005}, "isotropic_a_MHz": {"DD-PBE0": -3.94, "r²SCAN": -6.85}, "axial_b_MHz": {"HSE06": -1.78, "DD-PBE0": -1.75, "r²SCAN": -1.87, "PBEsol": -1.55}, "principal_values_in_HSE06_MHz": [-7.82, -2.77, -2.22], "axis_of_b_in_HSE06": "-0.71 0.71 0.00"}, {"nucleus": "¹³C", "count": 9, "place_Å": "-1.09 1.10 5.45", "from_the_nearest_atom_with_the_most_spin_Å": 5.67, "neighbours": "4 Si at 1.88 to 1.89 Å", "spin_on_each_atom": {"HSE06": 0.004, "DD-PBE0": 0.004, "r²SCAN": 0.004, "PBEsol": 0.005}, "spin_in_its_sphere_in_HSE06": {"s": 0.002, "p": -0.001}, "isotropic_a_MHz": {"DD-PBE0": 7.71, "r²SCAN": 7.42}, "core's_part_of_a_in_HSE06_MHz": 0.4, "axial_b_MHz": {"HSE06": 0.04, "DD-PBE0": 0.03, "r²SCAN": 0.02, "PBEsol": 0.02}, "principal_values_in_HSE06_MHz": [7.77, 7.67, 7.64]}, {"nucleus": "²⁹Si", "count": 3, "place_Å": "-2.38 -0.01 -0.01", "from_the_nearest_atom_with_the_most_spin_Å": 2.38, "neighbours": "4 C at 1.82 to 2.01 Å and 1 Si at 2.38 Å", "spin_on_each_atom": {"HSE06": 0.035, "DD-PBE0": 0.035, "r²SCAN": 0.035, "PBEsol": 0.031}, "spin_in_its_sphere_in_HSE06": {"s": 0.001, "p": 0.005, "d": 0.006}, "isotropic_a_MHz": {"DD-PBE0": -2.18, "r²SCAN": -3.79}, "axial_b_MHz": {"HSE06": -0.67, "DD-PBE0": -0.66, "r²SCAN": -0.73, "PBEsol": -0.57}, "principal_values_in_HSE06_MHz": [-3.64, -1.94, -1.31], "axis_of_b_in_HSE06": "0.40 0.65 0.65"}], "zero_field_splitting": {"about": "It's for H = D(Sz² − S(S+1)/3) + E(Sx² − Sy²), and has only the electrons' magnetic dipole interaction, in one spin-polarised determinant. That leaves out spin–orbit coupling, which matters beside heavier atoms, or where two spins share one atom or a diatomic. It isn't corrected for spin contamination, which can change it by tens of per cent. A D or an E under about 150 MHz can be wholly the supercell's, and where E is near D/3, D's sign means little. Unless symmetry makes it zero, a small E beside a large D is rough, and is given only as a bound. It missed its check against 8 measured centres in diamond, SiC and h-BN: HSE06's median error in D's size was 42%, with 6 too large, and PBEsol's was 23%.", "D_MHz": {"HSE06": 7, "DD-PBE0": 6, "r²SCAN": 11, "PBEsol": 3}, "size_of_E_MHz": {"HSE06": 0, "DD-PBE0": 0, "r²SCAN": 0, "PBEsol": 0}}, "agreement_between_methods": {"about": "Each is against HSE06. The overlap is 1 − Σ|s − s′|/Σ(|s| + |s′|) over all atoms, and is 1 where their spins are the same. The counts and the mean are over the shells above that have a principal value of 5 MHz or more in HSE06, and the mean is of the changes' sizes, in the principal value whose axis lies nearest to that of HSE06's largest.", "DD-PBE0": {"overlap_of_the_atoms'_spins": 1.0, "shells_with_the_same_sign_of_a": "6 of 6", "same_strongest_shell": true, "mean_change_in_the_largest_principal_value_percent": 1}, "r²SCAN": {"overlap_of_the_atoms'_spins": 0.99, "shells_with_the_same_sign_of_a": "6 of 6", "same_strongest_shell": true, "mean_change_in_the_largest_principal_value_percent": 9}, "PBEsol": {"overlap_of_the_atoms'_spins": 0.96, "shells_with_the_same_sign_of_a": "6 of 6", "same_strongest_shell": true, "mean_change_in_the_largest_principal_value_percent": 6}}, "host_crystal": {"space_group": "F-43m", "primitive_cell_Å": ["2.1783 -2.1783 0.0000", "-2.1783 0.0000 -2.1783", "2.1783 2.1783 0.0000"], "supercell_matrix": [[-3, 0, 3], [-3, 0, -3], [-3, -6, -3]], "nearest_image_Å": 13.1}, "run_times": ["a rough start in PBEsol or PBEsol+U, an HSE06 relaxation, and the couplings in HSE06 and then in the three other methods, in VASP (217 atoms): 7,400 s on 16 vCPUs (AMD EPYC).", "a rough start in PBEsol or PBEsol+U and an HSE06 relaxation of the other state, in VASP (217 atoms): 3,567 s on 16 vCPUs (AMD EPYC)."]}